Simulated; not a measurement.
{"formula": "Na3Li2PuO6", "space_group": "C2/m", "property": "Bader charges", "method": {"name": "r²SCAN+U (U = 1 eV on Pu), with Bader's analysis of the density", "program": "our DFT code", "known_error": "In our tests on over 100 crystals, our DFT code's and VASP's mean charges of an element differed by 0.01 e in the median, and by about 0.3 e at most, in perchlorates, where our DFT code's match a calculation with all the electrons."}, "notes": ["A Bader charge is not an oxidation state: in a salt it's usually smaller, and in an alloy it also counts how the atoms share the space.", "Our own script averages the atoms' charges, and gives any maximum of the density on a bond between two like atoms of a non-metal or metalloid to those atoms.", "The values leave out spin–orbit coupling.", "The remaining notes are on the crystal's structure and ground state.", "With spin–orbit coupling a gap in r²SCAN+U is usually too narrow, so it needn't be nearer the real one than the gap without.", "r²SCAN+U can choose the wrong magnetic order, or give one to a crystal that really has none."], "caution": "The crystal's structure or ground state is in some doubt; see the notes after the results.", "structure": {"cell": {"a": 5.391, "b": 9.381, "c": 5.622, "beta": 108.26}, "sites": [["Na", "2a", 0, 0, 0], ["Na", "4g", 0, 0.3206, 0], ["Li", "4h", 0, 0.168, 0.5], ["Pu", "2d", 0, 0.5, 0.5], ["O", "4i", 0.2673, 0, 0.7128], ["O", "8j", 0.2258, 0.3461, 0.7123]], "relaxed_in": "r²SCAN+U (U = 1 eV on Pu)", "starting_structure": "a calculated one from the Alexandria database"}, "values": {"mean_charges_e": {"Na": 0.87, "Li": 0.91, "Pu": 2.69, "O": -1.18}, "mean_basin_volumes_Å3": {"Na": 7.8, "Li": 3.2, "Pu": 12.9, "O": 15.4}}, "ground_state": {"method": "r²SCAN+U", "program": "our DFT code", "energy_above_hull_meV_per_atom": 8, "magnetic_order": "ferromagnetic", "kind_of_order_is_decided_in_this_method": false}, "notes_on_the_results": {"notes": ["The remaining notes are on the crystal's structure and ground state.", "The ground state's moments on plutonium are the spins alone, without the orbital moments that spin–orbit coupling brings. The real moments on plutonium, and their order, may be quite different, or they may vanish.", "The magnetic order is undecided, since the lowest states are too close to rank with confidence.", "The gap depends on the order: in r²SCAN+U and on the same k-points, another state, with opposed spins and no net moment, has a gap that is 0.05 eV wider."]}, "run_times": {"this_property": ["Our DFT code, r²SCAN+U single point with Bader charges (12 atoms, 288 k-points, spin-polarised): 11 s on 16 vCPUs (AMD EPYC)."]}}